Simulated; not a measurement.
{"formula": "CsPb2GaCl8", "space_group": "P-1", "property": "Bader charges", "method": {"name": "r²SCAN+rVV10, with Bader's analysis of the density", "program": "our DFT code", "known_error": "In our tests on over 100 crystals, our DFT code's and VASP's mean charges of an element differed by 0.01 e in the median, and by about 0.3 e at most, in perchlorates, where our DFT code's match a calculation with all the electrons."}, "notes": ["A Bader charge is not an oxidation state: in a salt it's usually smaller, and in an alloy it also counts how the atoms share the space.", "Our own script averages the atoms' charges, and gives any maximum of the density on a bond between two like atoms of a non-metal or metalloid to those atoms.", "The values leave out spin–orbit coupling.", "The remaining notes are on the crystal's structure and ground state.", "Without spin–orbit coupling, the gap in r²SCAN+rVV10 of a halide of Tl or Pb is typically about 10% too narrow.", "With spin–orbit coupling a gap in r²SCAN+rVV10 is usually too narrow, so it needn't be nearer the real one than the gap without."], "structure": {"cell": {"a": 6.637, "b": 6.657, "c": 8.21, "alpha": 71.73, "beta": 90.7, "gamma": 91.13}, "sites": [["Cs", "1a", 0, 0, 0], ["Pb", "2i", 0.4669, 0.4633, 0.2659], ["Ga", "1g", 0, 0.5, 0.5], ["Cl", "2i", 0.0298, 0.4321, 0.229], ["Cl", "2i", 0.25, 0.7675, 0.4104], ["Cl", "2i", 0.2476, 0.2465, 0.6177], ["Cl", "2i", 0.4852, 0.7772, 0.9556]], "relaxed_in": "r²SCAN+rVV10", "starting_structure": "a calculated one from the Alexandria database"}, "values": {"mean_charges_e": {"Cs": 0.89, "Pb": 1.34, "Ga": 1.69, "Cl": -0.66}, "mean_basin_volumes_Å3": {"Cs": 37.0, "Pb": 24.3, "Ga": 8.9, "Cl": 30.9}}, "ground_state": {"method": "r²SCAN+rVV10", "program": "our DFT code", "energy_above_hull_meV_per_atom": 72, "magnetic_order": "none"}, "run_times": {"this_property": ["Our DFT code, r²SCAN+rVV10 single point with Bader charges (12 atoms, 120 k-points): 13 s on 16 vCPUs (Intel Xeon)."]}}